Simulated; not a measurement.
{"formula": "Ba2ScZrS6", "space_group": "P2_1/c", "property": "band gap", "method": {"name": "HSE06, without phonons or spin–orbit coupling", "program": "dft", "known_error": "In our tests HSE06 closed several narrow gaps, of up to 0.3 eV, and an optical one of 0.75 eV. A zero can also be false where the real crystal has a lower symmetry."}, "notes": ["The calculation keeps the crystal's symmetry, so it could miss a gap that needs orbitals or charges to order, or atoms to pair."], "structure": {"cell": {"a": 7.038, "b": 7.065, "c": 12.218, "beta": 125.16}, "sites": [["Ba", "4e", 0.2426, 0.0329, 0.7496], ["Sc", "2a", 0, 0, 0], ["Zr", "2d", 0.5, 0, 0.5], ["S", "4e", 0.1929, 0.2189, 0.4743], ["S", "4e", 0.2564, 0.7188, 0.4747], ["S", "4e", 0.2991, 0.0023, 0.25]], "relaxed_in": "r²SCAN+rVV10", "starting_structure": "a calculated one from the Alexandria database"}, "values": {"band_gap_eV": 0.0}, "ground_state": {"method": "r²SCAN+rVV10", "program": "dft", "energy_above_hull_meV_per_atom": 88, "band_gap_eV": 0.0, "magnetic_order": "none"}, "run_times": {"this_property": ["HSE06 single point with band energies (20 atoms, 36 k-points, bands at 8 k-points): 57 s on 32 vCPUs (Intel Xeon)."]}}